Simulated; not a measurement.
{"formula": "ZrSiS", "space_group": "P4/nmm", "property": "relaxed structure and ground state", "method": {"name": "r²SCAN", "program": "VASP 6.6.1", "in_general": "The crystal is relaxed with density functional theory in VASP, a plane-wave PAW code, using r²SCAN, a meta-GGA functional, with spin. DFT starts from a learned potential's guess (PET-MAD or PET-OMat) where that lies near the starting structure, and from the starting structure too where the guess goes far. A few collinear magnetic orders are tried wherever a moment survives, and the relaxation keeps the starting symmetry unless such an order lowers it. All this is at 0 K, for perfectly ordered crystals, without zero-point energy, spin–orbit coupling, a Hubbard U or long-range dispersion forces. VASP gives the energies, forces and stresses, and our own optimiser moves the atoms and the cell, with the stress corrected for the finite cutoff."}, "structure": {"origin_choice": 2, "cell": {"a": 3.553, "c": 8.129}, "sites": [["Zr", "2c", 0.25, 0.25, 0.2687], ["Si", "2a", 0.75, 0.25, 0], ["S", "2c", 0.25, 0.25, 0.6228]], "relaxed_in": "r²SCAN", "starting_structure": "a measured one from the Crystallography Open Database", "before_relaxation": {"space_group": "P4/nmm", "origin_choice": 2, "cell": {"a": 3.55, "c": 8.07}, "sites": [["Zr", "2c", 0.25, 0.25, 0.271], ["Si", "2a", 0.75, 0.25, 0], ["S", "2c", 0.25, 0.25, 0.622]]}}, "values": {"volume_Å3_per_atom": 17.1, "density_g_per_cm3": 4.9, "formation_energy_eV_per_atom": -1.359, "cohesive_energy_eV_per_atom": 5.79, "band_gap_eV": 0.0, "magnetic_order": "none"}, "measured": ["Measured at an unlisted temperature: a = 3.550 Å and c = 8.070 Å (Onken et al., Zeitschrift für anorganische und allgemeine Chemie 333, 267, 1964; COD 1538429). The relaxed volume is 0.9% larger. In the measured cell, the relaxed fractional coordinates put every atom within 0.02 Å of its measured place."], "notes_on_the_results": {"notes": ["Relaxed ZrSiS: space group P4/nmm, 6 atoms in the primitive cell, 17.10 Å³ per atom, 4.90 g/cm³", "Neighbours: Zr has 5 S (4 at 2.66 and 1 at 2.88 Å), 4 Si at 2.82 Å and 4 Zr at 3.55 Å. Si has 4 Si at 2.51 Å and 4 Zr at 2.82 Å. S has 5 Zr (4 at 2.66 and 1 at 2.88 Å) [SZr₅ square pyramid].", "Formation energy: −1.359 eV per atom, from ω-Zr (space group P6/mmm, lower in r²SCAN than its usual form), Si (space group Fd-3m) and orthorhombic S₈ (space group Fddd).", "Magnetism: no moments. No lower state came from starting with parallel spins.", "Band gap (r²SCAN): none, as the valence and conduction bands overlap, by at least 0.43 eV. The density of states at the Fermi level, averaged over about 0.1 eV, is 0.10 per eV per atom."]}, "run_times": {"this_calculation": ["VASP, r²SCAN single point, 5 runs (6 atoms): from 42 s (75 k-points, spin-polarised, light settings) to 74 s (256 k-points, spin-polarised, light settings) on 4 vCPUs, summing to 4.7 min.", "The learned potential PET-OMat, finite-difference Hessian to precondition DFT's relaxation, 2 runs (6 atoms): 9 to 10 s each on 4 vCPUs.", "VASP, r²SCAN relaxation, 2 runs (6 atoms, 2 steps): 75 s (196 k-points) and 2.5 min (432 k-points) on 4 vCPUs.", "VASP, r²SCAN single point with band energies (6 atoms, 432 k-points, bands at 481 k-points): 9.7 min on 4 vCPUs (AMD EPYC).", "Together these used 74 vCPU-minutes."]}}